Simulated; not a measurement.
{"formula": "LaInGe", "space_group": "Cmcm", "property": "band gap", "method": {"name": "HSE06, without phonons or spin–orbit coupling", "program": "dft", "known_error": "In our tests HSE06 closed several narrow gaps, of up to 0.3 eV, and an optical one of 0.75 eV. A zero can also be false where the real crystal has a lower symmetry."}, "structure": {"cell": {"a": 4.433, "b": 12.359, "c": 6.095}, "sites": [["La", "4c", 0, 0.1514, 0.25], ["In", "4c", 0, 0.4465, 0.25], ["Ge", "4c", 0, 0.8209, 0.25]], "relaxed_in": "r²SCAN", "starting_structure": "a calculated one from the Alexandria database"}, "values": {"band_gap_eV": 0.0, "band_gap_with_spin_orbit_eV": null}, "ground_state": {"method": "r²SCAN", "program": "dft", "energy_above_hull_meV_per_atom": 20, "band_gap_eV": 0.0, "magnetic_order": "none"}, "notes_on_the_results": {"notes": ["HSE06 with spin–orbit coupling wasn't run, since so plain a metal would have no gap with it either."]}, "run_times": {"this_property": ["HSE06 single point with band energies (6 atoms, 135 k-points, bands at 9 k-points): 26 s on 16 vCPUs (Intel Xeon)."]}}